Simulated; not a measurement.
{"material": "amorphous SiO₂/largely crystalline HfO₂ with an oxide layer of 75% Al and 25% P", "family": "dipole layers between amorphous silica and largely crystalline hafnia", "design": {"dopant": "Al", "codopant": "P", "share": 25}, "added_cations_1e14_per_cm2": {"Al": 5.44, "P": 1.81}, "method": "Learned potentials made this structure. NEP89 quenched the two films, and PET-MAD relaxed them, and then, with every mass set to 25 u, melted the middle of the stack at 5000 K, held it at 3200 K for 4.5 ps, cooled it to 1400 K in 9 ps and then to 100 K, and relaxed it. r²SCAN at 500 eV (PAW, Γ point, dipole correction) then relaxed it for up to 12 steps, towards 0.12 eV/Å. Atoms tagged 0 stayed where the potentials put them, and those tagged 2 moved as one body. The undoped stacks' and crystalline oxides' values were calculated beforehand in the DFT code, with the same PAW files. A threshold shift is the vacuum step of a blank, which is the same stack with a layer of HfO₂, less this stack's. In trials with P alone, no chain of bonds joined the silica to the hafnia in 3 of 16 cells. The shift of such a cell is that of two separate faces with the oxide between them, and not of a bonded gate stack.", "check_against_measurements": "This method missed its check: for six elements, differences between mean shifts were 0.32 V off, where 0.25 was allowed and predicting no change gives 0.44. That supports a large change's direction, and not its size. The other quantities are unchecked. Measured with Al alone, in other stacks: +40 mV for each 10¹⁴/cm² (Suarez-Segovia et al., IEEE Electron Device Letters), and +0.12 V for 0.56 nm of its oxide (Zheng et al., IEEE Transactions on Electron Devices, 2022). No measured shift was compared for P.", "limits": "There is no silicon channel, gate metal or fixed charge, and the layer was put at the interface by hand. The potentials have no explicit long-range electrostatics. PET-MAD's energies favour large dipoles more than r²SCAN's do, so it probably exaggerates differences between layers. The slab's free faces can set its gap. The melt's height is fixed by an assumed volume for each oxide, which the added thickness mostly repeats.", "note": "This is one small glass. Its step scatters from glass to glass by 0.6 to 1.2 V, depending on the layer, so only the mean of many is a prediction. A state's shares are as the DFT code divides it among the atoms, and another division would give other shares.", "zero_of_the_shifts": "The blank only adds HfO₂ to HfO₂, which should shift nothing, yet its vacuum step lies 0.26 ± 0.05 V from that of the stack with no layer, for an unknown cause. So the zero of these shifts is unsure by about that much, and those from the blank were mostly more negative than the measured ones.", "threshold_shift_of_all_cells_V": {"mean": 0.041, "standard_error": 0.094, "cells": 127, "mean_from_the_stack_with_no_layer": 0.302}, "r2SCAN": {"vacuum_step_hafnia_less_silica_eV": 0.171, "slab_gap_eV": 3.872, "highest_filled_state_shares": {"O": 0.96, "Si": 0.0, "Hf": 0.04, "Al": 0.0, "P": 0.0}, "lowest_empty_state_shares": {"O": 0.7, "Si": 0.19, "Hf": 0.06, "Al": 0.04, "P": 0.0}, "threshold_shift_V": -1.226, "largest_force_left_eV_per_angstrom": 0.108, "dopants": {"Al": {"effective_coordination_number": 4.15, "oxygen_bond_angstrom": 1.786, "share_of_its_oxygens_on_Si": 0.33, "share_of_its_oxygens_on_Hf": 0.62}, "P": {"effective_coordination_number": 3.94, "oxygen_bond_angstrom": 1.537, "share_of_its_oxygens_on_Si": 0.0, "share_of_its_oxygens_on_Hf": 0.75}}, "Si_O_Si_bridges": 43, "oxygens_on_one_Si": 10, "O_O_bonds": 0}, "structure_from_the_learned_potentials": {"cell_angstrom": [10.5, 10.5, 29.0], "elements": "O Si O O O Si Si Si Si O O Si O O Si O O Si O O O Si O O O O O Si Si Si O O O O O Si O Si O Si O O O Si Si O O O Si Si O O Si O Si O O O O O O Si O O Si O O O O O O Si Hf O O Hf O Hf O Hf O O Hf O Hf O O O O O Hf Hf Hf O O Hf O O O Hf O Hf O Hf O O O O Hf Hf Hf Hf O Hf O O O Hf O O O O O Hf O Hf O O O O Hf O O O O Hf O O O O O Hf O O O O O Al O Al O O O Al O O Al O Al O P Al O O O P", "tags": "0001011010000111101011011110001101000101110000011001111010000110010101112222112111222211111122212211222211112211122221122121221111122111212222111111111111111111111111", "positions_angstrom": [[9.705, 2.914, 5.282], [5.353, 4.503, 6.693], [2.316, 9.972, 5.807], [6.282, 3.552, 10.511], [0.91, 6.389, 7.623], [8.9, 5.928, 12.067], [6.129, 0.818, 13.175], [0.956, 6.766, 6.024], [9.727, 7.643, 14.183], [6.154, 0.969, 7.888], [7.594, 1.298, 5.72], [10.492, 2.656, 8.432], [0.578, 3.699, 7.337], [7.455, 8.475, 10.375], [4.953, 2.726, 10.945], [2.282, 4.859, 9.556], [1.846, 10.051, 10.341], [9.18, 1.547, 6.059], [5.452, 10.016, 9.974], [6.654, 5.392, 6.314], [1.352, 3.311, 11.511], [1.546, 10.072, 11.924], [1.204, 1.643, 8.81], [2.39, 0.752, 12.573], [6.092, 9.758, 12.518], [5.448, 1.869, 12.213], [9.577, 4.487, 12.148], [7.882, 5.614, 7.319], [3.874, 9.891, 6.344], [2.011, 6.292, 8.808], [10.118, 6.99, 12.639], [6.26, 6.213, 9.913], [5.508, 2.968, 6.176], [0.638, 7.81, 14.908], [10.183, 0.298, 5.709], [0.75, 9.684, 6.272], [4.953, 0.424, 5.641], [7.612, 7.076, 9.622], [9.308, 1.839, 7.657], [2.438, 4.466, 11.141], [9.871, 0.205, 9.802], [1.439, 7.238, 10.022], [0.666, 5.363, 5.2], [6.073, 1.426, 6.323], [3.725, 6.947, 6.506], [9.153, 5.271, 6.474], [5.13, 4.514, 8.314], [3.872, 3.796, 11.42], [10.261, 3.306, 11.316], [10.303, 4.247, 6.016], [4.221, 5.457, 6.048], [9.918, 3.387, 9.744], [0.866, 0.112, 9.185], [7.782, 0.384, 11.123], [6.31, 4.678, 9.383], [3.804, 10.355, 7.908], [9.636, 1.959, 11.927], [2.442, 7.147, 5.57], [4.506, 8.368, 6.269], [0.769, 9.697, 7.906], [0.193, 8.203, 5.806], [6.664, 9.725, 10.973], [7.651, 0.941, 13.757], [7.91, 7.113, 7.97], [4.909, 0.551, 8.857], [1.94, 8.608, 12.622], [7.689, 4.542, 8.54], [4.389, 1.826, 9.722], [3.37, 6.848, 8.102], [5.335, 0.535, 14.543], [8.764, 6.336, 10.513], [9.374, 0.499, 11.294], [0.926, 6.541, 23.361], [0.917, 2.538, 21.793], [0.925, 5.064, 21.977], [4.423, 1.287, 23.374], [9.407, 9.096, 20.083], [9.335, 10.153, 18.322], [2.675, 5.39, 23.793], [9.208, 1.464, 15.102], [0.978, 0.375, 18.941], [9.145, 6.514, 15.267], [6.173, 3.95, 22.267], [6.175, 0.138, 23.8], [0.922, 1.284, 23.373], [7.921, 10.317, 21.979], [2.575, 3.536, 20.043], [6.402, 6.299, 19.796], [2.7, 9.048, 19.872], [1.25, 5.719, 17.379], [4.674, 7.185, 16.317], [0.641, 2.475, 19.721], [7.924, 6.54, 23.364], [4.42, 7.787, 21.786], [0.923, 10.319, 21.972], [1.5, 1.216, 16.762], [2.672, 2.58, 23.748], [7.919, 2.54, 21.788], [9.146, 1.465, 19.377], [6.914, 9.561, 15.053], [6.176, 7.83, 23.741], [7.923, 1.288, 23.372], [4.424, 10.315, 21.985], [2.673, 3.948, 22.272], [9.668, 3.769, 20.146], [3.006, 0.032, 17.718], [10.075, 1.095, 16.888], [9.005, 6.565, 18.449], [6.173, 9.202, 22.269], [9.672, 9.204, 22.258], [4.827, 1.315, 16.594], [2.769, 4.608, 18.019], [8.208, 10.477, 16.131], [4.424, 6.534, 23.368], [2.667, 7.833, 23.739], [9.666, 2.584, 23.75], [7.919, 7.79, 21.779], [10.302, 6.926, 17.078], [3.345, 5.909, 19.336], [9.674, 5.395, 23.791], [4.423, 5.064, 21.978], [2.996, 0.996, 20.062], [9.674, 7.835, 23.729], [4.694, 7.152, 19.867], [4.42, 2.536, 21.788], [2.672, 9.201, 22.264], [2.208, 5.699, 12.14], [5.458, 0.826, 18.638], [7.821, 3.559, 17.994], [6.062, 8.952, 20.142], [4.567, 2.345, 19.694], [9.675, 0.14, 23.789], [6.174, 5.388, 23.792], [0.619, 1.944, 14.704], [4.8, 8.099, 18.085], [7.914, 7.655, 19.684], [2.669, 0.138, 23.792], [7.608, 9.054, 18.189], [7.923, 5.067, 21.976], [0.926, 7.789, 21.775], [6.17, 2.581, 23.743], [9.672, 3.952, 22.272], [6.3, 3.279, 20.122], [0.044, 8.818, 17.436], [3.512, 7.943, 15.03], [10.406, 10.088, 12.2], [4.006, 5.434, 16.647], [5.899, 9.577, 18.41], [1.352, 2.899, 17.849], [8.075, 2.899, 19.753], [6.338, 2.551, 16.211], [3.137, 1.888, 15.537], [6.929, 4.976, 16.037], [2.161, 1.256, 14.189], [7.676, 6.013, 13.091], [8.611, 3.264, 15.615], [1.36, 7.125, 11.74], [1.826, 10.268, 15.098], [7.464, 6.139, 14.839], [5.621, 9.871, 16.605], [2.468, 10.369, 19.189], [2.088, 8.677, 14.528], [6.429, 7.498, 15.278], [8.601, 8.738, 14.039], [4.098, 2.887, 17.841], [7.41, 3.602, 16.554]]}, "structure_after_r2SCAN": {"cell_angstrom": [10.5, 10.5, 29.0], "elements": "O Si O O O Si Si Si Si O O Si O O Si O O Si O O O Si O O O O O Si Si Si O O O O O Si O Si O Si O O O Si Si O O O Si Si O O Si O Si O O O O O O Si O O Si O O O O O O Si Hf O O Hf O Hf O Hf O O Hf O Hf O O O O O Hf Hf Hf O O Hf O O O Hf O Hf O Hf O O O O Hf Hf Hf Hf O Hf O O O Hf O O O O O Hf O Hf O O O O Hf O O O O Hf O O O O O Hf O O O O O Al O Al O O O Al O O Al O Al O P Al O O O P", "tags": "0001011010000111101011011110001101000101110000011001111010000110010101112222112111222211111122212211222211112211122221122121221111122111212222111111111111111111111111", "positions_angstrom": [[9.705, 2.914, 5.282], [5.353, 4.503, 6.693], [2.316, 9.972, 5.807], [6.287, 3.515, 10.506], [0.91, 6.389, 7.623], [8.925, 5.892, 12.06], [6.126, 0.725, 13.19], [0.956, 6.766, 6.024], [9.768, 7.553, 14.202], [6.154, 0.969, 7.888], [7.594, 1.298, 5.72], [10.492, 2.656, 8.432], [0.578, 3.699, 7.337], [7.47, 8.454, 10.352], [4.969, 2.686, 10.976], [2.298, 4.849, 9.535], [1.858, 10.032, 10.334], [9.18, 1.547, 6.059], [5.476, 9.992, 9.932], [6.654, 5.392, 6.314], [1.372, 3.249, 11.45], [1.573, 10.028, 11.928], [1.204, 1.643, 8.81], [2.435, 0.699, 12.568], [6.072, 9.692, 12.472], [5.468, 1.817, 12.231], [9.633, 4.467, 12.127], [7.882, 5.614, 7.319], [3.874, 9.891, 6.344], [2.011, 6.292, 8.808], [10.136, 6.949, 12.625], [6.275, 6.185, 9.93], [5.508, 2.968, 6.176], [0.701, 7.677, 14.878], [10.183, 0.298, 5.709], [0.75, 9.684, 6.272], [4.953, 0.424, 5.641], [7.625, 7.05, 9.627], [9.308, 1.839, 7.657], [2.447, 4.424, 11.119], [9.879, 0.19, 9.801], [1.433, 7.218, 10.023], [0.666, 5.363, 5.2], [6.073, 1.426, 6.323], [3.725, 6.947, 6.506], [9.153, 5.271, 6.474], [5.13, 4.514, 8.314], [3.887, 3.769, 11.418], [10.277, 3.268, 11.303], [10.303, 4.247, 6.016], [4.221, 5.457, 6.048], [9.909, 3.382, 9.734], [0.872, 0.108, 9.194], [7.796, 0.343, 11.118], [6.31, 4.654, 9.391], [3.804, 10.355, 7.908], [9.633, 1.935, 11.912], [2.442, 7.147, 5.57], [4.506, 8.368, 6.269], [0.769, 9.697, 7.906], [0.193, 8.203, 5.806], [6.672, 9.695, 10.951], [7.65, 0.828, 13.754], [7.91, 7.113, 7.97], [4.909, 0.551, 8.857], [1.959, 8.554, 12.6], [7.689, 4.542, 8.54], [4.393, 1.804, 9.74], [3.37, 6.848, 8.102], [5.318, 0.408, 14.536], [8.782, 6.31, 10.505], [9.386, 0.465, 11.301], [0.965, 6.353, 23.356], [0.957, 2.35, 21.788], [0.965, 4.876, 21.972], [4.463, 1.099, 23.368], [9.436, 8.909, 20.068], [9.353, 9.963, 18.325], [2.715, 5.202, 23.788], [9.244, 1.29, 15.109], [1.016, 0.207, 18.936], [9.183, 6.4, 15.253], [6.213, 3.762, 22.262], [6.215, -0.05, 23.794], [0.962, 1.095, 23.367], [7.961, 10.129, 21.973], [2.618, 3.365, 20.033], [6.408, 6.131, 19.761], [2.743, 8.883, 19.848], [1.29, 5.548, 17.327], [4.696, 7.019, 16.311], [0.691, 2.304, 19.726], [7.964, 6.351, 23.358], [4.46, 7.599, 21.78], [0.963, 10.131, 21.966], [1.525, 1.057, 16.771], [2.712, 2.392, 23.742], [7.958, 2.352, 21.782], [9.177, 1.286, 19.351], [6.914, 9.431, 15.064], [6.216, 7.642, 23.736], [7.963, 1.1, 23.366], [4.464, 10.127, 21.979], [2.713, 3.76, 22.266], [9.708, 3.58, 20.132], [3.042, -0.116, 17.711], [10.109, 0.911, 16.873], [9.046, 6.384, 18.441], [6.213, 9.014, 22.264], [9.712, 9.016, 22.252], [4.844, 1.181, 16.615], [2.803, 4.452, 18.003], [8.205, 10.341, 16.129], [4.464, 6.346, 23.363], [2.707, 7.644, 23.733], [9.706, 2.396, 23.744], [7.959, 7.602, 21.773], [10.338, 6.76, 17.083], [3.352, 5.754, 19.322], [9.714, 5.207, 23.786], [4.463, 4.875, 21.973], [3.025, 0.829, 20.063], [9.714, 7.647, 23.723], [4.706, 6.994, 19.85], [4.46, 2.348, 21.783], [2.712, 9.013, 22.258], [2.198, 5.648, 12.118], [5.481, 0.655, 18.645], [7.85, 3.398, 17.977], [6.096, 8.774, 20.127], [4.605, 2.184, 19.698], [9.715, -0.048, 23.784], [6.214, 5.2, 23.786], [0.634, 1.795, 14.683], [4.817, 7.944, 18.064], [7.938, 7.464, 19.679], [2.709, -0.05, 23.787], [7.63, 8.862, 18.17], [7.963, 4.879, 21.97], [0.966, 7.601, 21.769], [6.21, 2.393, 23.737], [9.712, 3.764, 22.267], [6.348, 3.098, 20.107], [0.082, 8.655, 17.418], [3.566, 7.792, 14.994], [10.432, 10.065, 12.196], [4.055, 5.264, 16.62], [5.927, 9.409, 18.407], [1.391, 2.736, 17.848], [8.117, 2.716, 19.742], [6.366, 2.402, 16.191], [3.154, 1.773, 15.56], [6.983, 4.817, 16.004], [2.2, 1.157, 14.204], [7.704, 5.94, 13.081], [8.653, 3.095, 15.61], [1.357, 7.081, 11.742], [1.887, 10.14, 15.066], [7.501, 6.016, 14.84], [5.646, 9.733, 16.607], [2.505, 10.21, 19.182], [2.146, 8.551, 14.517], [6.46, 7.358, 15.285], [8.651, 8.657, 14.061], [4.151, 2.743, 17.844], [7.448, 3.44, 16.537]]}, "run_times": ["melt and quench of 2 cells with the learned potential PET-MAD, 64 runs (166 atoms): 2,057 to 5,194 s each on 4 vCPUs (AMD EPYC, Intel Xeon).", "r²SCAN relaxation, 127 runs (166 atoms): 99 to 726 s each on 16 vCPUs (AMD EPYC, Intel Xeon).", "HSE06 single point, 4 runs (166 atoms): 439 to 823 s each on 16 vCPUs (AMD EPYC, Intel Xeon)."]}